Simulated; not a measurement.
{"formula": "Ce2Al3Ge4", "space_group": "Cmce", "property": "a calculation that gave no result", "of": {"calculation": "small strains"}, "method": {"name": "small strains, for the crystal as relaxed in r²SCAN", "program": "The DFT code for the ground state"}, "notes": ["The remaining notes are on the crystal's structure and ground state.", "r²SCAN leaves the 4f electron of trivalent Ce at the Fermi level, which can make an insulator a metal. A partly filled 4f shell has several states in r²SCAN, and a calculation can end in one that is up to 0.1 eV per atom above the lowest.", "r²SCAN can give a metal moments that are too large, or that the real one lacks, and can choose the wrong order."], "caution": "The crystal's structure or ground state is in some doubt; see the notes after the results.", "structure": {"cell": {"a": 6.1, "b": 15.033, "c": 7.931}, "sites": [["Ce", "8f", 0, 0.1128, 0.4181], ["Al", "4a", 0, 0, 0], ["Al", "8e", 0.25, 0.284, 0.25], ["Ge", "8e", 0.25, 0.4514, 0.25], ["Ge", "8f", 0, 0.187, 0.0528]], "relaxed_in": "r²SCAN", "starting_structure": "a calculated one from the Materials Project"}, "ground_state": {"method": "r²SCAN", "program": "dft", "energy_above_hull_meV_per_atom": 24, "magnetic_order": "ferromagnetic", "kind_of_order_is_decided_in_this_method": false}, "notes_on_the_results": {"notes": ["A strained cell's electrons did not reach self-consistency.", "The remaining notes are on the crystal's structure and ground state.", "The magnetic order is undecided, since the lowest states are too close to rank with confidence."]}, "run_times": {"this_calculation": ["r²SCAN relaxation in a fixed cell for the elastic constants, with its SCF unconverged, 9 runs (18 atoms, 800 k-points, spin-polarised): 16 to 37 min each on 16 vCPUs (AMD EPYC), summing to 3.8 h.", "r²SCAN relaxation in a fixed cell for the elastic constants, 4 runs (18 atoms, 800 k-points, spin-polarised): from 15 min (4 steps) to 37 min (5 steps) on 16 vCPUs (AMD EPYC), summing to 1.8 h.", "Together these used 89 vCPU-hours."]}}